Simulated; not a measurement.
{"formula": "C16H16N2S2", "space_group": "P-1", "property": "orbital make-up of the electronic states", "method": {"name": "r²SCAN+rVV10, with Löwdin's projections of the states", "program": "our DFT code", "known_error": "In our tests on 61 crystals, our DFT code and VASP agreed within 0.05 eV on a centre and 1 point on a share nine times in ten, but another choice of orbitals often changes a share by 10 to 60% of itself, and typically moves a centre by 0.1 eV, or by 0.3 for an early metal's d and 0.7 for a metal's p."}, "notes": ["Our DFT code projects the states on free atoms' orbitals, made orthogonal by Löwdin's method, and our own script averages over energy, so counts and shares are approximate.", "A shell's centre is the mean energy of the middle 80% of its filled states, over all its element's atoms, and its marks are the means around their 10% and 90% points. Its count includes its share of the bonds, so a formally empty shell has one too.", "Energies are from the valence-band top, and states are counted down to −12 eV. A shell may have gaps between its marks, so its centre is a mean and needn't be a level. Weight in a distant band can pull a mark far out, and the centre too.", "The shares of the highest filled and the lowest empty state are means over any states that are degenerate with them. Those within 0.3 eV can differ, since a flatter band nearby can outweigh that state.", "The rest of the states lies in shells that aren't named, such as most elements' outer s, or in no orbital, as between the atoms.", "The remaining notes are on the crystal's structure and ground state.", "In a crystal of molecules, the gap in r²SCAN+rVV10 was typically 35 to 45% narrower than by G₀W₀ in our tests."], "caution": "Some of these results are doubtful; see the notes after them.", "structure": {"cell": {"a": 8.583, "b": 9.204, "c": 10.257, "alpha": 106.85, "beta": 98.86, "gamma": 102.45}, "sites": [["C", "2i", 0.0219, 0.2835, 0.3524], ["C", "2i", 0.0553, 0.7052, 0.1662], ["C", "2i", 0.0996, 0.254, 0.8683], ["C", "2i", 0.1012, 0.1306, 0.9214], ["C", "2i", 0.15, 0.8001, 0.6586], ["C", "2i", 0.1855, 0.9254, 0.607], ["C", "2i", 0.201, 0.4386, 0.2451], ["C", "2i", 0.2175, 0.6109, 0.3277], ["C", "2i", 0.2469, 0.3426, 0.8551], ["C", "2i", 0.2475, 0.0976, 0.9626], ["C", "2i", 0.2792, 0.7498, 0.7151], ["C", "2i", 0.3462, 0.9986, 0.6118], ["C", "2i", 0.3932, 0.3098, 0.8969], ["C", "2i", 0.3938, 0.188, 0.9512], ["C", "2i", 0.4399, 0.8211, 0.7166], ["C", "2i", 0.4739, 0.9457, 0.6653], ["H", "2i", -0.0034, 0.6759, 0.3429], ["H", "2i", -0.0142, 0.0613, 0.9284], ["H", "2i", 0.0438, 0.6977, 0.8406], ["H", "2i", 0.086, 0.966, 0.5652], ["H", "2i", 0.2014, 0.4248, 0.136], ["H", "2i", 0.2252, 0.625, 0.4378], ["H", "2i", 0.2473, 0.4403, 0.8164], ["H", "2i", 0.2476, 0.0004, 1.0024], ["H", "2i", 0.2532, 0.6503, 0.7523], ["H", "2i", 0.3046, 0.4047, 0.2918], ["H", "2i", 0.3297, 0.6852, 0.3175], ["H", "2i", 0.3713, 0.098, 0.5743], ["H", "2i", 0.4003, -0.0024, 0.3314], ["H", "2i", 0.4613, 0.2212, 0.2426], ["H", "2i", 0.5078, 0.379, 0.8878], ["H", "2i", 0.5083, 0.1619, 0.9824], ["N", "2i", 0.0489, 0.3341, 0.2467], ["N", "2i", 0.0785, 0.6636, 0.2799], ["S", "2i", 0.1701, 0.3158, 0.4938], ["S", "2i", 0.1903, 0.7086, 0.0638]], "relaxed_in": "r²SCAN+rVV10", "starting_structure": "a measured one from the Crystallography Open Database"}, "values": {"filled_shells": {"C 2p": {"electrons_per_atom": 2.8, "centre_eV": -5.02, "lower_mark_eV": -9.6, "upper_mark_eV": -1.4}, "H 1s": {"electrons_per_atom": 0.7, "centre_eV": -5.99, "lower_mark_eV": -10.0, "upper_mark_eV": -3.2}, "N 2p": {"electrons_per_atom": 3.5, "centre_eV": -5.93, "lower_mark_eV": -10.1, "upper_mark_eV": -0.8}, "S 3p": {"electrons_per_atom": 4.4, "centre_eV": -1.27, "lower_mark_eV": -4.8, "upper_mark_eV": -0.1}}, "shares_within_0.3_eV_of_the_valence_band_top_percent": {"S 3p": 81, "C 2p": 12, "N 2p": 3, "H 1s": 1, "the rest": 3}, "shares_within_0.3_eV_of_the_conduction_band_bottom_percent": {"C 2p": 65, "S 3p": 14, "N 2p": 13, "H 1s": 2, "the rest": 6}, "shares_of_the_highest_filled_state_percent": {"S 3p": 86, "C 2p": 9, "N 2p": 3, "H 1s": 1, "the rest": 2}, "shares_of_the_lowest_empty_state_percent": {"C 2p": 67, "S 3p": 15, "N 2p": 12, "H 1s": 1, "the rest": 6}}, "ground_state": {"method": "r²SCAN+rVV10", "program": "our DFT code", "energy_above_hull_meV_per_atom": 161, "magnetic_order": "none"}, "notes_on_the_results": {"notes": ["What a shell has below the lowest energy that is counted, as in the 2s bands of N, O and F, is left out, so its count can be short. That limit may run through a band here, so the marks and centres of H 1s and N 2p may depend on it.", "The remaining notes are on the crystal's structure and ground state.", "Its volume ends 6% smaller than in the measured structure from which it began. The calculation leaves out thermal and zero-point expansion."]}, "run_times": {"this_property": ["Our DFT code, r²SCAN+rVV10 single point with density of states (72 atoms, 3×3×3 k-mesh, 294-point k-mesh for the density of states): 5.5 min on 16 vCPUs (Intel Xeon)."]}}